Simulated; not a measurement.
{"formula": "CrP2O6", "space_group": "C2/c", "property": "electric field gradients and quadrupole couplings", "method": {"name": "r²SCAN+U (U = 1 eV on Cr)", "program": "dft", "known_error": "In our tests on 74 crystals, none a known magnet or with a U, 83 quadrupole couplings lay typically 10% from the measured ones, but small ones can be far off, and in four salts with nearly degenerate d orbitals Fe's Mössbauer splittings were mostly 1.6 to 3 times too large."}, "notes": ["The gradients are for atoms at rest. Vzz is the tensor's principal value of largest size. A coupling is the size of eQVzz/h, for the isotope's tabulated quadrupole moment Q (Stone, IAEA, INDC(NDS)-0833, 2021). A site's number counts its element's sites in the structure's order.", "The gradients are those of the magnetic state, whose order, uneven filling of the orbitals or slight distortion can give a site a gradient or an asymmetry that the structure's symmetry forbids. Where it makes a site's atoms differ, the largest is given. An NQR line leaves out the hyperfine field of that order, which would split it.", "The remaining notes are on the crystal's structure and ground state.", "In our tests on oxides, the gap in r²SCAN with a U missed measured ones by 0.5 eV on average, and was about as often too wide as too narrow.", "r²SCAN+U can choose the wrong magnetic order, or give one to a crystal that really has none."], "caution": "The crystal's structure or ground state is in some doubt; see the notes after the results.", "values": {"sites": {"Cr": {"Vzz_1e21_V_per_m2": 3.67, "asymmetry": 0.1, "isotope": "53Cr", "quadrupole_coupling_size_MHz": 13.3, "highest_NQR_line_MHz": 6.67}, "P": {"Vzz_1e21_V_per_m2": -6.54, "asymmetry": 0.65}, "O1": {"Vzz_1e21_V_per_m2": 9.62, "asymmetry": 0.36, "Vzz_axis": "towards a neighbouring P", "isotope": "17O", "quadrupole_coupling_size_MHz": 5.95, "highest_NQR_line_MHz": 1.74}, "O2": {"Vzz_1e21_V_per_m2": 9.25, "asymmetry": 0.17, "Vzz_axis": "towards a neighbouring P", "isotope": "17O", "quadrupole_coupling_size_MHz": 5.72, "highest_NQR_line_MHz": 1.71}, "O3": {"Vzz_1e21_V_per_m2": 13.6, "asymmetry": 0.45, "Vzz_axis": "at 24° to its shortest bond (to P)", "isotope": "17O", "quadrupole_coupling_size_MHz": 8.4, "highest_NQR_line_MHz": 2.43}}}, "structure": {"cell": {"a": 10.227, "b": 11.886, "c": 4.608, "beta": 105.19}, "sites": [["Cr", "4e", 0, 0.2149, 0.25], ["P", "8f", 0.2207, 0.4243, 0.4498], ["O", "8f", 0.1262, 0.332, 0.4735], ["O", "8f", 0.1311, 0.0954, 0.4393], ["O", "8f", 0.1818, 0.4651, 0.1086]], "relaxed_in": "r²SCAN+U (U = 1 eV on Cr)", "starting_structure": "a calculated one from the Alexandria database"}, "ground_state": {"method": "r²SCAN+U", "program": "dft", "energy_above_hull_meV_per_atom": 79, "magnetic_order": "antiferromagnetic"}, "notes_on_the_results": {"notes": ["By Löwdin's projections, O1's p orbital along the axis of Vzz holds 1.56 electrons, and the two across it 1.79 each on average; O2's p orbital along the axis of Vzz holds 1.56 electrons, and the two across it 1.78 each on average; O3's p orbital along the axis of Vzz holds 1.48 electrons, and the two across it 1.81 each on average. These counts move charge from anions to cations, so they compare only between sites with like neighbours, and to about 0.03 electron. In our tests such counts followed large changes of a gradient, but not always those of about 10%.", "The remaining notes are on the crystal's structure and ground state.", "Another structure of this formula, one from the Materials Project in space group C2/c too but with its atoms arranged differently, lies 28 meV per atom below the crystal.", "The electrons with a U may settle in several states, and this is the lowest that a search found in this cell."]}, "run_times": {"this_property": ["r²SCAN+U single point with electric field gradients (36 atoms, 72 k-points, spin-polarised): 53 s on 16 vCPUs (Intel Xeon).", "r²SCAN+U single point (36 atoms, 72 k-points, spin-polarised): 1.9 min on 16 vCPUs (Intel Xeon).", "Together these used 45 vCPU-minutes."]}}